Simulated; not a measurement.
{"formula": "ScCuP2", "space_group": "P4/nmm", "property": "Bader charges", "method": {"name": "r²SCAN, with Bader's analysis of the density", "program": "our DFT code", "known_error": "In our tests on over 100 crystals, our DFT code's and VASP's mean charges of an element differed by 0.01 e in the median, and by about 0.3 e at most, in perchlorates, where our DFT code's match a calculation with all the electrons."}, "notes": ["Sites are numbered by element in the order of the structure's list, and are given only where an element's atoms differ by 0.05 e or more.", "A Bader charge is not an oxidation state: in a salt it's usually smaller, and in an alloy it also counts how the atoms share the space.", "Our own script averages the atoms' charges, and gives any maximum of the density on a bond between two like atoms of a non-metal or metalloid to those atoms.", "Electrons between the atoms, as in an electride, count as an atom's unless the density has a maximum there."], "structure": {"origin_choice": 2, "cell": {"a": 3.579, "c": 9.369}, "sites": [["Sc", "2c", 0.25, 0.25, 0.2732], ["Cu", "2a", 0.75, 0.25, 0], ["P", "2b", 0.75, 0.25, 0.5], ["P", "2c", 0.25, 0.25, 0.8332]], "relaxed_in": "r²SCAN", "starting_structure": "a calculated one from the Alexandria database"}, "values": {"mean_charges_e": {"Sc": 1.65, "Cu": 0.19, "P": -0.92}, "charges_of_unlike_sites_e": {"P1": -0.63, "P2": -1.21}, "mean_basin_volumes_Å3": {"Sc": 10.3, "Cu": 11.3, "P": 19.2}}, "ground_state": {"method": "r²SCAN", "program": "our DFT code", "energy_above_hull_meV_per_atom": 42, "magnetic_order": "none"}, "run_times": {"this_property": ["Our DFT code, r²SCAN single point with Bader charges (8 atoms, 726 k-points): 20 s on 4 vCPUs (AMD EPYC)."]}}